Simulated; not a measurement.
{"series": "Crystals of M(hfac)2(thf)2 (hfac is FC(F)(F)C(=O)C=C([O-])C(F)(F)F; thf is C1CCOC1)", "what_changes": "the metal M, or the crystal's form", "about": "These values are gathered from the members' own records, and the series may have further members that aren't given here. A pair of members is compared in the methods that have both. The methods disagree on it if two put it in opposite orders, each by more than any stated margin, and it's otherwise too close to tell if one is within that margin. Signs are counted likewise. A percentage is null where the mean size is within the margin. Agreement between methods doesn't show that they're right.", "quantities": [{"quantity": "the static energy of sublimation, in kJ/mol", "methods_and_checks": ["Plane-wave PAW DFT in VASP 6.6.1, at 520 eV, without spin–orbit coupling. rev-vdW-DF2 relaxed the crystal, with its cell and in its starting symmetry unless a mode at Γ proved clearly unstable, and the free molecule. r²SCAN-D4, r²SCAN+rVV10 and, in all but the dearest crystals, PBE0-D4 are single points on those structures. The compound is taken to stay this crystal and to evaporate whole: melting, other crystal forms, the loss of a ligand and decomposition weren't calculated, so a value doesn't show that it can be sublimed. In a check against measurements, rev-vdW-DF2 met our marks for enthalpies and temperatures, but missed our mark for changes between like compounds. They're mostly halides, carbonyls, cyclopentadienyls and β-diketonates, with no amide or alkoxide. Some vibrations, single points and gases' shapes were redone after its first scores. On 69 measured crystals the enthalpy's mean error was 13% in rev-vdW-DF2, 13% in r²SCAN-D4, 19% in r²SCAN+rVV10 and 11% in PBE0-D4, with biases of +8%, +3%, +17% and +3%. Part of that is the measurements', as two of one compound differ by 13% on average, in the 39 that have several. In rev-vdW-DF2 the change between 92 like pairs was off by 14 kJ/mol (81% of its mean size), with the right sign in 40 of the 53 changes of 10 kJ/mol or more. On 29, the kelvins at which a measured pressure is reached were off by 8%, 12%, 8% and 12%, in that order of methods, and the pressures by a mean 1.0, 1.6, 1.0 and 1.7 powers of ten. For the 16 metal-organics, hypothetical packings included, log10 of the calculated pressure over the measured one averaged +1.2, +1.9, +0.1 and +2.4, and 9 M(acac)3's entropies of sublimation were 12 to 20% too high, which r²SCAN+rVV10's high enthalpies offset. Hypothetical packings were off by 24% in 25 enthalpies and 15% in 6 temperatures, in rev-vdW-DF2. The worst temperature, ZrBr4's, was off by -44%."], "members": [{"member": "Fe(hfac)2(thf)2 in Pna2_1, COD 2205312", "rev-vdW-DF2": 145.0, "r²SCAN-D4": 136.8, "r²SCAN+rVV10": 166.8}, {"member": "Ni(hfac)2(thf)2 in P4_2/mnm, COD 2000324", "rev-vdW-DF2": 111.7, "r²SCAN-D4": 108.1, "r²SCAN+rVV10": 137.3, "PBE0-D4": 92.5}], "agreement": {"margin": 2.0, "all methods": {"on_each_member's_sign": {"agree": 2, "disagree": 0}, "on_each_pair's_order": {"agree": 1, "disagree": 0}}, "r²SCAN-D4 against rev-vdW-DF2": {"on_each_member's_sign": {"agree": 2, "disagree": 0}, "on_each_pair's_order": {"agree": 1, "disagree": 0}, "mean_difference": -5.9, "mean_absolute_difference_as_percent_of_the_mean_size": 4.6, "mean_absolute_difference_in_changes_between_members_as_percent_of_their_mean_size": 13.8}, "r²SCAN+rVV10 against rev-vdW-DF2": {"on_each_member's_sign": {"agree": 2, "disagree": 0}, "on_each_pair's_order": {"agree": 1, "disagree": 0}, "mean_difference": 23.7, "mean_absolute_difference_as_percent_of_the_mean_size": 18.5, "mean_absolute_difference_in_changes_between_members_as_percent_of_their_mean_size": 11.4}}}]}